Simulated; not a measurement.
{"formula": "NbFeAs", "space_group": "Pnma", "property": "plasma frequency and Fermi velocity", "method": {"name": "r²SCAN", "program": "The DFT code and BoltzTraP2 26.3.1", "known_error": "In our tests on 28 metals, its plasma frequencies missed the measured ones by 13% in the median and were mostly too high, most of all in the magnets Fe and FeSn, at 1.7 and 2.6 times the measured."}, "notes": ["BoltzTraP2 interpolated the bands from 3268 irreducible k-points. The sums over the Fermi surface are at 300 K, without spin–orbit coupling. The plasma frequency is Drude's, unscreened. All electrons are taken to have one mean free path λ, which isn't calculated. Correlations that make electrons heavier are left out.", "These are the figures of the magnetic order that is given, and can change much with that order.", "The remaining notes are on the crystal's structure and ground state.", "r²SCAN puts the magnetic metals Cr, Fe and Co too low in energy beside many of their compounds, so one that has been made can seem unstable, most of all where that element is among its competing phases.", "r²SCAN can give a metal moments that are too large, or that the real one lacks, and can choose the wrong order."], "caution": "The crystal's structure or ground state is in some doubt; see the notes after the results.", "structure": {"cell": {"a": 6.429, "b": 3.578, "c": 7.654}, "sites": [["Nb", "4c", 0.0412, 0.25, 0.1642], ["Fe", "4c", 0.1305, 0.25, 0.556], ["As", "4c", 0.2586, 0.25, 0.8618]], "relaxed_in": "r²SCAN", "starting_structure": "a calculated one from the Open Quantum Materials Database"}, "values": {"plasma_frequency_eV": 2.06, "rms_fermi_velocity_1e5_m_per_s": 2.11, "resistivity_times_mean_free_path_1e-16_ohm_m2": 26.3, "lowest_plasma_frequency_eV": 1.57, "highest_plasma_frequency_eV": 2.6, "resistivity_times_mean_free_path_along_best_axis_1e-16_ohm_m2": 17.8, "resistivity_times_mean_free_path_along_worst_axis_1e-16_ohm_m2": 41.3}, "ground_state": {"method": "r²SCAN", "program": "dft", "energy_above_hull_meV_per_atom": 135, "magnetic_order": "antiferromagnetic"}, "notes_on_the_results": {"notes": ["The plasma frequency is 2.60 eV along b, 1.88 along a and 1.57 along c, with a root mean square of 2.06.", "The resistivity times λ is 17.8 × 10⁻¹⁶ Ω m² along b, 29.6 along a and 41.3 along c, with a harmonic mean of 26.3.", "The remaining notes are on the crystal's structure and ground state.", "Another structure of this formula, one built by analogy with a form of NbFeSb, in space group F-43m, lies 56 meV per atom below the crystal.", "In its magnetic order, a distortion strains the crystal by up to 0.4% and shifts atoms by up to 0.02 Å, which is averaged out in the structure that is given."]}, "run_times": {"this_property": ["r²SCAN single point with band energies, 19 runs (24 atoms, 240 k-points, spin-polarised): from 59 s (bands at 64 k-points) to 2.6 min (bands at 408 k-points) on 16 vCPUs, summing to 38 min.", "BoltzTraP2, band interpolation and Boltzmann transport, 4 runs (24 atoms): from 3 s (22 bands, 64 irreducible k-points) to 9 s (24 bands, 1,208 irreducible k-points) on 4 vCPUs (AMD EPYC), summing to 21 s.", "BoltzTraP2, band interpolation and Boltzmann transport (24 atoms, 24 bands, 3,268 irreducible k-points): 37 s on 32 vCPUs (AMD EPYC).", "Together these used 11 vCPU-hours."]}}